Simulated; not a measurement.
{"formula": "FeAs2O7", "space_group": "C2", "property": "magnetic ground state among collinear orders", "method": {"name": "r²SCAN+U (U = 2.5 eV on Fe)", "program": "dft", "known_error": "On oxides and halides with a U in our tests, it told rightly whether a magnet has a net moment or is an antiferromagnet in 158 of 184, missed measured ordered moments by 0.3 μB on average, and gave an order to 10 of 11 that really have none. Its competing phases and elements may have used any of our builds. Put on one zero, their energies agreed within 0.13 meV per atom in nine of ten, but about one magnetic run in fifty ended in another state."}, "notes": ["The moments are spins alone, and a site's is that within a sphere whose radius is about 0.4 of its atom's shortest bond.", "A label such as O3 counts that element's sites, in the structure's order.", "The polarisation is averaged over about 0.1 eV."], "caution": "Some of these results are doubtful; see the notes after them.", "values": {"magnetic_order": "ferromagnetic", "kind_of_order_is_decided_in_this_method": true, "net_moment_μB_per_formula_unit": 4.0, "magnetisation_T": 0.38, "site_moments_μB": {"Fe": 3.64, "O3": 0.03, "O4": -0.03}, "spin_polarisation_at_fermi_level_percent": 100, "whole_band_gap_of_the_insulating_spin_eV": 2.48, "list_of_orders": [{"order": "parallel spins", "energy_meV_per_magnetic_atom": 0}, {"order": "spins opposed in half of the Fe–Fe pairs at 4.71 Å and half at 5.21 Å", "energy_meV_per_magnetic_atom": 3.0}, {"order": "spins opposed in all of the Fe–Fe pairs at 4.71 Å and all at 5.21 Å", "energy_meV_per_magnetic_atom": 5.8}, {"order": "spins opposed in all of the Fe–Fe pairs at 4.71 Å and half at 5.21 Å", "energy_meV_per_magnetic_atom": 56}]}, "structure": {"cell": {"a": 6.651, "b": 8.015, "c": 4.711, "beta": 102.81}, "sites": [["Fe", "2a", 0, 0, 0], ["As", "4c", 0.2106, 0.3533, 0.4066], ["O", "2b", 0, 0.4515, 0.5], ["O", "4c", 0.1114, 0.8259, 0.2823], ["O", "4c", 0.1405, 0.1638, 0.2783], ["O", "4c", 0.2426, 0.9906, 0.8434]], "relaxed_in": "r²SCAN+U (U = 2.5 eV on Fe)", "starting_structure": "a calculated one from the Alexandria database"}, "ground_state": {"method": "r²SCAN+U", "program": "dft", "energy_above_hull_meV_per_atom": 119}, "notes_on_the_results": {"notes": ["By their coarse meshes of k-points, the list's energies can be several meV off.", "This is the lowest state found from eight collinear starts. The list's distances and energies, per Fe, are from rougher runs with fewer k-points, on the structure relaxed from parallel spins. An order that turns over less often, as with two layers up and two down, or unevenly, as with one spin in four, lies closer to parallel spins, at +3.0 meV per Fe in the rougher runs, but isn't counted as the best other state. The list leaves out further states, from +65 up.", "The electrons with a U may settle in several states, and this is the lowest that a search found in this cell.", "It is a half-metal, with its gap in the minority spin.", "The crystal comes out as a metal with its U, which suits insulators: a U favours moments, and an order of charges or orbitals that would open a gap can be missed."]}}